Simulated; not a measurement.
{"formula": "Ca2FeRhO6", "space_group": "P2_1/c", "property": "Bader charges", "method": {"name": "r²SCAN+U (U = 2.5 eV on Fe), with Bader's analysis of the density", "program": "our DFT code", "known_error": "In our tests on over 100 crystals, our DFT code's and VASP's mean charges of an element differed by 0.01 e in the median, and by about 0.3 e at most, in perchlorates, where our DFT code's match a calculation with all the electrons."}, "notes": ["Sites are numbered by element in the order of the structure's list, and are given only where an element's atoms differ by 0.05 e or more.", "A Bader charge is not an oxidation state: in a salt it's usually smaller, and in an alloy it also counts how the atoms share the space.", "Our own script averages the atoms' charges, and gives any maximum of the density on a bond between two like atoms of a non-metal or metalloid to those atoms.", "Electrons between the atoms, as in an electride, count as an atom's unless the density has a maximum there.", "The remaining notes are on the crystal's structure and ground state.", "r²SCAN+U can choose the wrong magnetic order, or give one to a crystal that really has none."], "caution": "The crystal's structure or ground state is in some doubt; see the notes after the results.", "structure": {"cell": {"a": 5.355, "b": 5.476, "c": 9.363, "beta": 125.03}, "sites": [["Ca", "4e", 0.2592, 0.0536, 0.7483], ["Fe", "2a", 0, 0, 0], ["Rh", "2d", 0.5, 0, 0.5], ["O", "4e", 0.164, 0.023, 0.2496], ["O", "4e", 0.2463, 0.7032, 0.0455], ["O", "4e", 0.3504, 0.2096, 0.0438]], "relaxed_in": "r²SCAN+U (U = 2.5 eV on Fe)", "starting_structure": "a calculated one from the Alexandria database"}, "values": {"mean_charges_e": {"Ca": 1.61, "Fe": 1.92, "Rh": 1.79, "O": -1.15}, "charges_of_unlike_sites_e": {"O1": -1.17, "O2": -1.17, "O3": -1.13}, "mean_basin_volumes_Å3": {"Ca": 11.2, "Fe": 7.3, "Rh": 10.1, "O": 12.1}}, "ground_state": {"method": "r²SCAN+U", "program": "our DFT code", "energy_above_hull_meV_per_atom": 7, "magnetic_order": "antiferromagnetic"}, "notes_on_the_results": {"notes": ["The remaining notes are on the crystal's structure and ground state.", "Learned potentials relaxed some other structures of this formula and put them higher, and DFT didn't calculate them, so one may still be lower.", "In its magnetic order, a distortion shifts atoms by up to 0.03 Å, which is averaged out in the structure that is given.", "The crystal comes out as a metal with its U, which suits insulators: a U favours moments, and an order of charges or orbitals that would open a gap can be missed.", "The ground state leaves out spin–orbit coupling, which is strong on Rh, and can change or remove the moments, and with them the order and any gap."]}, "run_times": {"this_property": ["Our DFT code, r²SCAN+U single point with Bader charges (40 atoms, 224 k-points, spin-polarised): 6.8 min on 16 vCPUs (AMD EPYC)."]}}